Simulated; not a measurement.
{"series": "The residual resistivity of TiN (rock salt) with defects, about 12 for each 100 of all the crystal's sites", "what_changes": "the defect", "about": "These values are gathered from the members' own records, and the series may have further members that aren't given here. A pair of members is compared in the methods that have both. The methods disagree on it if two put it in opposite orders, each by more than any stated margin, and it's otherwise too close to tell if one is within that margin. Signs are counted likewise. A percentage is null where the mean size is within the margin. Agreement between methods doesn't show that they're right.", "quantities": [{"quantity": "the residual resistivity, in µΩ·cm", "methods_and_checks": ["The Kubo–Greenwood formula on plane-wave DFT in VASP, with our own extrapolation from an added scattering rate η to none, in three random supercells of about 200 sites, with their atoms at rest after relaxations by a learned potential and then PBEsol. The cells' scatter leaves a value unsure by several per cent or more, in all the methods alike, so close members' order is unsure. We didn't calculate whether a crystal would hold so much disorder. We compared about 680 of our results with about 3 defects for each 100 sites, in PBEsol, with the dilute limit by another method and program, which they needn't match exactly. In hosts with ample carriers, about 530 defects with no spin gave a median of 0.99 times that limit, with four fifths between 0.78 and 1.22 times, and all between 0.3 and 2.5. Another 70 weak scatterers, whose limit is under 5 µΩ·cm, gave 0.8 to 2.3 times, and 34 that were run with spin 0.2 to 1.9. In semimetals and other hosts with few carriers, 46 gave 0.1 to 3.3 times. That leaves out the cases that we call unresolved and ten whose guests lay in another place, and no larger amount was compared. The functionals share these errors, so their spread is no bound on them. This method narrowly passed its lab check on crystals. r²SCAN (or PBEsol, for three with moments) was off by a factor of 1.32 on average, where our limit for passing is 1.35, against the measured residual resistivities of 21 crystals with 2 to 26% of vacancies or solutes. It gave 0.6 to 1.3 times the measured value, but 3.5 times for one nitride whose perfect crystal is unstable. It put in the right order all ten pairs that differ only in amount, and whose measured values differ by over 20%. None had interstitials or exchanged atoms, and none was of NiAl, TiN, Ru, Mo, Rh or Ir."], "members": [{"member": "Al on sites of Ti", "r²SCAN": 68.6, "PBEsol": 64.9, "LDA": 65.1}, {"member": "B on sites of N", "r²SCAN": 26.9, "PBEsol": 30.5, "LDA": 30.9}, {"member": "C on sites of N", "note": "In r²SCAN the cells differ so much that the value is over 15% unsure.", "r²SCAN": 7.3, "PBEsol": 7.2, "LDA": 7.2}, {"member": "Cl on sites of N", "r²SCAN": 121.0, "PBEsol": 114.0, "LDA": 114.0}, {"member": "Cu on sites of Ti", "r²SCAN": 257.0, "PBEsol": 237.0, "LDA": 236.0}, {"member": "F on sites of N", "r²SCAN": 111.0, "PBEsol": 110.0, "LDA": 110.0}, {"member": "H on sites of N", "r²SCAN": 144.0, "PBEsol": 142.0, "LDA": 142.0}, {"member": "Mo on sites of Ti", "r²SCAN": 120.0, "PBEsol": 104.0, "LDA": 102.0}, {"member": "O on sites of N", "r²SCAN": 36.6, "PBEsol": 35.0, "LDA": 34.8}, {"member": "S on sites of N", "r²SCAN": 91.5, "PBEsol": 88.0, "LDA": 88.5}, {"member": "Si on sites of Ti", "r²SCAN": 117.0, "PBEsol": 113.0, "LDA": 113.0}, {"member": "Ta on sites of Ti", "note": "Spin–orbit coupling, which these values lack, could matter for so weak a scatterer, as the cells have 5d atoms. We haven't sized it here, but in our other runs it raised some such defects' resistivities in other hosts by half or more.", "r²SCAN": 3.9, "PBEsol": 3.5, "LDA": 3.6}, {"member": "W on sites of Ti", "r²SCAN": 64.1, "PBEsol": 56.7, "LDA": 56.4}, {"member": "vacancies on sites of N", "r²SCAN": 141.0, "PBEsol": 140.0, "LDA": 140.0}, {"member": "vacancies on sites of Ti", "note": "In r²SCAN, PBEsol and LDA the cells have so few levels near the Fermi level that the extrapolation is doubtful. Above about 300 µΩ·cm, localisation and the functionals' too small gaps matter, so the true value may be far higher.", "r²SCAN": 961.0, "PBEsol": 883.0, "LDA": 874.0}], "agreement": {"margin": 2.0, "all methods": {"on_each_member's_sign": {"agree": 15, "disagree": 0}, "on_each_pair's_order": {"agree": 100, "disagree": 2, "too_close_to_tell": 3}}, "PBEsol against r²SCAN": {"on_each_member's_sign": {"agree": 15, "disagree": 0}, "on_each_pair's_order": {"agree": 100, "disagree": 2, "too_close_to_tell": 3}, "mean_difference": -9.47, "mean_absolute_difference_as_percent_of_the_mean_size": 6.6, "mean_absolute_difference_in_changes_between_members_as_percent_of_their_mean_size": 8.6}, "LDA against r²SCAN": {"on_each_member's_sign": {"agree": 15, "disagree": 0}, "on_each_pair's_order": {"agree": 100, "disagree": 2, "too_close_to_tell": 3}, "mean_difference": -10.2, "mean_absolute_difference_as_percent_of_the_mean_size": 7.1, "mean_absolute_difference_in_changes_between_members_as_percent_of_their_mean_size": 9.5}}}]}